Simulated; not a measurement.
{"formula": "HfSe4Br2Cl4", "space_group": "P-1", "property": "band gap", "method": {"name": "HSE06, without phonons or spin–orbit coupling, but for the values that name the coupling", "program": "dft", "known_error": ""}, "notes": ["HSE06's band edges were sought on its k-mesh, at points where the ground state's bands lie at or near their edges, and where its own levels pointed to a narrower gap. So a place that symmetry doesn't fix is usually taken from those bands, and is only rough.", "The change that spin–orbit coupling makes to the gap is from HSE06 made self-consistent with it.", "Coordinates of k are in the reciprocal axes of the conventional cell."], "structure": {"cell": {"a": 7.198, "b": 7.32, "c": 7.83, "alpha": 62.99, "beta": 84.83, "gamma": 61.99}, "sites": [["Hf", "1a", 0, 0, 0], ["Se", "2i", 0.3369, 0.1186, 0.3025], ["Se", "2i", 0.3889, 0.253, 0.4988], ["Br", "2i", 0.0398, 0.3811, 0.8065], ["Cl", "2i", 0.1149, 0.8942, 0.7444], ["Cl", "2i", 0.3766, 0.7857, 0.1497]], "relaxed_in": "r²SCAN+rVV10", "starting_structure": "a calculated one from the Open Quantum Materials Database"}, "values": {"band_gap_eV": 1.94, "gap_type": "indirect", "valence_top_at": "near k = (−0.14, 0.06, 0.33)", "conduction_bottom_at": "zone-boundary point k = (0.5, 0.5, 0.5)", "least_direct_gap_eV": 2.0, "least_direct_gap_at": "zone-boundary point k = (0.5, 0.5, 0.5)", "band_gap_with_spin_orbit_eV": 1.93, "least_direct_gap_with_spin_orbit_eV": 1.99}, "ground_state": {"method": "r²SCAN+rVV10", "program": "dft", "energy_above_hull_meV_per_atom": 9, "band_gap_eV": 1.47, "band_gap_with_spin_orbit_eV": 1.46, "magnetic_order": "none"}, "run_times": {"this_property": ["HSE06 single point with band energies (11 atoms, 48 k-points, bands at 6 k-points): 36 s on 32 vCPUs (Intel Xeon).", "HSE06 single point with band energies (11 atoms, 16 k-points, bands at 2 k-points): 20 s on 16 vCPUs (Intel Xeon).", "HSE06+SOC single point with band energies (11 atoms, 16 k-points, bands at 2 k-points): 3.1 min on 16 vCPUs (Intel Xeon).", "Together these used 74 vCPU-minutes."]}}